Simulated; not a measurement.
{"formula": "CuHg2GaTe4", "space_group": "I-42m", "property": "vacancy", "of": {"defect": "Te vacancy", "ends_as": "Hg on Te's site beside a vacancy of Hg", "charge": 0}, "method": {"name": "r²SCAN+rVV10 supercell, relaxed in a fixed cell", "program": "dft", "known_error": "In 25 pure metals the vacancy's energy was 0.3 eV from the measured one on average and up to 1.1 eV off, and five vacancies other than O's in compounds with a gap were 0.2 to 1.1 eV too low; no alloy or metallic compound was checked, and of magnetic compounds only two oxides, whose O vacancies were 0.3 and 0.9 eV too high."}, "notes": ["It is in a supercell of 48 atoms that repeats every 11.7 Å.", "In the compound the chemical potential of Te is at most its element's, and wherever it is lower, the vacancy costs less by as much.", "Only the neutral defect was calculated, though in a crystal with a gap a charged one may cost less.", "The values leave out spin–orbit coupling.", "The remaining notes are on the crystal's structure and ground state.", "r²SCAN+rVV10 puts Cu's and Ag's filled d levels too high, so such a compound's gap is typically 0.6 to 1.1 eV too narrow, and can close."], "caution": "Some of these results are doubtful; see the notes after them.", "structure": {"cell": {"a": 6.214, "c": 12.686}, "sites": [["Cu", "2a", 0, 0, 0], ["Hg", "4d", 0, 0.5, 0.25], ["Ga", "2b", 0, 0, 0.5], ["Te", "8i", 0.245, 0.245, 0.1117]], "relaxed_in": "r²SCAN+rVV10", "starting_structure": "a calculated one, made by putting other elements into a structure from the Materials Project or the Crystallography Open Database and relaxing it with the learned potential PET-OMat"}, "values": {"formation_energy_with_its_atom_put_in_its_element_eV": 1.72, "the_same_with_no_atom_moved_eV": 3.03, "element_as": "trigonal Te (space group P3_121)", "change_of_net_moment_muB": 0.0}, "ground_state": {"method": "r²SCAN+rVV10", "program": "dft", "energy_above_hull_meV_per_atom": 13, "magnetic_order": "none"}, "notes_on_the_results": {"notes": ["In the unrelaxed cell, electrons or holes crowd the bands, for which our own rough estimate has taken 0.33 eV off. Without such corrections, relaxing gains 1.63 eV.", "Relaxing moves the nearest atoms: 1 Cu by 0.37 Å outwards; 1 Ga by 0.19 Å outwards; 2 Hg by between 2.48 Å inwards and 0.30 Å outwards. That counts only the distance from the site, and the whole move is up to 3.09 Å. One Hg atom moves into the empty site and leaves its own, so the defect is an antisite beside a vacancy of Hg. The distances that shorten by 0.4 Å or more, to under 3.6 Å, are 1 Cu–Hg from 4.44 to 2.72 Å, 1 Ga–Hg from 4.44 to 2.78 Å and 1 Hg–Hg from 4.39 to 3.23 Å.", "The crystal's gap in r²SCAN+rVV10 is 0.08 eV, and the vacancy leaves no level deep in it, and no free electrons or holes. Its filled levels lie in the valence band or near it, so any electrons that it frees lie that low, which doesn't rule out a deep donor.", "A learned potential (PET-OMat) gave DFT its first guess. It also pushed the atoms around this vacancy to look for other minima, and the lowest that it reached in that way led DFT to the same energy as another starting structure. From the undistorted crystal, DFT reached the same energy.", "The remaining notes are on the crystal's structure and ground state.", "Another structure of this formula, one from Alexandria in space group I-4, lies 13 meV per atom below the crystal."]}, "run_times": {"this_property": ["The learned potential PET-OMat, relaxations of a supercell with a vacancy (47 atoms, 1 defect position): 79 s on 16 vCPUs (AMD EPYC).", "r²SCAN+rVV10 relaxation in a fixed cell, 4 runs (12 k-points): from 92 s (47 atoms, 7 steps) to 2.5 min (47 atoms, 20 steps) on 16 vCPUs, summing to 8.2 min.", "r²SCAN+rVV10 single point, 7 runs: from 21 s (8 atoms, 72 k-points) to 9.4 min (47 atoms, 12 k-points, spin-polarised) on 4 vCPUs, summing to 33 min.", "r²SCAN+rVV10 single point, 3 runs (47 atoms): from 35 s (12 k-points) to 4.7 min (120 k-points) on 16 vCPUs (AMD EPYC), summing to 6.6 min.", "Together these used 6.5 vCPU-hours.", "Its runs, timed or not, include those on the perfect crystal, but not any shared ones behind its element's energy."]}}